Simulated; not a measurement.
{"formula": "KAg2PS4", "space_group": "I-42m", "property": "relaxed structure and ground state", "method": {"name": "LAK", "program": "VASP 6.6.1", "in_general": "The crystal is relaxed with density functional theory in VASP, a plane-wave PAW code, using LAK, a meta-GGA functional, with spin. DFT starts from a learned potential's guess (PET-MAD or PET-OMat) where that lies near the starting structure, and from the starting structure too where the guess goes far. A few collinear magnetic orders are tried wherever a moment survives, and the relaxation keeps the starting symmetry unless such an order lowers it. All this is at 0 K, for perfectly ordered crystals, without zero-point energy, spin–orbit coupling, a Hubbard U or long-range dispersion forces. VASP gives the energies, forces and stresses, and our own optimiser moves the atoms and the cell, with the stress corrected for the finite cutoff."}, "values": {"volume_Å3_per_atom": 23.79, "density_g_per_cm3": 3.61, "formation_energy_eV_per_atom": -0.674, "band_gap_eV": 1.88, "least_direct_gap_eV": 2.47, "magnetic_order": "none"}, "structure": {"cell": {"a": 6.748, "c": 8.359}, "sites": [["K", "2a", 0, 0, 0], ["Ag", "4d", 0, 0.5, 0.25], ["P", "2b", 0, 0, 0.5], ["S", "8i", 0.1782, 0.1782, 0.3624]], "relaxed_in": "LAK", "starting_structure": "a measured one from the Crystallography Open Database", "before_relaxation": {"space_group": "I-42m", "cell": {"a": 6.647, "c": 8.169}, "sites": [["K", "2a", 0, 0, 0], ["Ag", "4d", 0, 0.5, 0.25], ["P", "2b", 0, 0, 0.5], ["S", "8i", 0.1813, 0.1813, 0.3602]]}}, "measured": ["Measured at an unlisted temperature: a = 6.647 Å and c = 8.169 Å (Wu and Bensch, Journal of Solid State Chemistry, 2008; COD 1509658). The relaxed volume is 5.5% larger. In the measured cell, the relaxed fractional coordinates put every atom within 0.04 Å of its measured place."], "notes_on_the_results": {"notes": ["Relaxed KAg₂PS₄: space group I-42m, 8 atoms in the primitive cell, 23.79 Å³ per atom, 3.61 g/cm³", "Neighbours: K has 8 S (4 at 3.28 and 4 at 3.47 Å) [KS₈ triangular dodecahedron]. Ag has 4 S at 2.65 Å [AgS₄, with angles of 97 and 139°]. P has 4 S at 2.05 Å. S has 1 P at 2.05 Å, 2 Ag at 2.65 Å and 2 K at 3.28 and 3.47 Å. The shortest K–Ag distance is 3.97 Å.", "Formation energy: −0.674 eV per atom, from bcc K (space group Im-3m), fcc Ag (space group Fm-3m), black P (space group Cmce; measured enthalpies start from red P or else from white P, which lies higher) and orthorhombic S₈ (space group Fddd).", "Magnetism: no moments survive from a start with parallel spins.", "Band gap (LAK): 1.88 eV, indirect, from the zone-boundary point k = (0, 0, 1) to Γ. The least direct gap is 2.47 eV, at the zone-boundary point k = (0, 0, 1). Here k is in the reciprocal axes of the conventional cell."]}, "run_times": {"this_calculation": ["VASP, LAK single point, 2 runs (8 atoms): 2.1 min (3×3×3 k-mesh, spin-polarised, light settings) and 4.3 min (5×5×5 k-mesh) on 4 vCPUs (Intel Xeon).", "The learned potential PET-OMat, finite-difference Hessian to precondition DFT's relaxation (8 atoms): 10 s on 4 vCPUs (AMD EPYC).", "VASP, LAK relaxation (8 atoms, 3×3×3 k-mesh, 4 steps): 6.6 min on 4 vCPUs (Intel Xeon).", "VASP, LAK single point with band energies (8 atoms, 75 k-points, bands at 73 k-points): 8.6 min on 4 vCPUs (Intel Xeon).", "Together these used 87 vCPU-minutes."]}}